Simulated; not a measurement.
{"series": "on several surfaces: SiH₃(NMe₂) binds at X–H and loses NMe₂ as HNMe₂", "what_changes": "the surface", "about": "These values are gathered from the members' own records, and the series may have further members that aren't given here. A pair of members is compared in the methods that have both. The methods disagree on it if two put it in opposite orders, each by more than any stated margin, and it's otherwise too close to tell if one is within that margin. Signs are counted likewise. A percentage is null where the mean size is within the margin. Agreement between methods doesn't show that they're right.", "quantities": [{"quantity": "the barrier from the lowest earlier minimum on the surface to the saddle, in eV", "methods_and_checks": [{"for": ["Si(100)-(2×1), with one H on each dimer atom"], "about": "Plane-wave PAW DFT on slabs in VASP 6.6.1, with no zero-point terms. A learned potential proposed the structures, r²SCAN+rVV10 converged them, and any other method is a single point on those. This sort of step hasn't been checked against measurements. Where 17 of our saddles' energies from the gas were set against experiments, mostly for small molecules on silicon and metals, r²SCAN+rVV10 was off by 0.38 eV on average (70% of their mean size), and too low in 16. On the same structures the error was 0.30 eV (55%) in rev-vdW-DF2, 0.28 eV (51%) in RPBE. These checks, and any counts of repeated searches, are from calculations in our DFT code, another code. On our DFT code's structures for 81 cases, VASP's barriers and energies differed from that code's by a mean 0.016 eV in r²SCAN+rVV10 (1.4% of their mean size), by 0.009 eV or less in HSE06-D3(BJ) and RPBE (under 1%), and by 0.031 eV in rev-vdW-DF2 (3%). In the 38 quickest of 64 cases that were repeated whole, r²SCAN+rVV10's values differed by a median 0.013 eV (1%). But three of those searches ended with another path or site, and had values up to fourfold, or 1.5 eV, apart. RPBE has no dispersion term, so can put a state that dispersion binds, as it does a large adsorbed molecule, far too high. The methods' agreement is therefore also counted without it. A value “on a cluster” is a hybrid's on the slab, corrected to the named method on a cluster that is cut from it, and so isn't independent of that hybrid's."}, {"for": ["α-cristobalite SiO₂(101) with 4.9 single silanols per nm²", "β-Si₃N₄(0001) with 6.0 NH₂ and 6.0 NH per nm²"], "about": "Plane-wave PAW DFT on slabs in VASP 6.6.1, with no zero-point terms. A learned potential proposed the structures, r²SCAN+rVV10 converged them, and any other method is a single point on those. This sort of step missed our check against measurements. Against 4 measured apparent activation energies, of silanes with silica's OH and of water with Al–CH₃, with zero-point terms added, r²SCAN+rVV10 was off by 0.27 eV on average (31% of their mean size), and too low in 2. On the same structures the error was 0.26 eV (30%) in HSE06-D3(BJ), 0.28 eV (33%) in rev-vdW-DF2, 0.48 eV (56%) in RPBE. Of 5 differences over 0.3 eV between those cases, r²SCAN+rVV10 had the right sign in 3, and was off by 0.45 eV (55%) on average. One reference was measured in supercritical CO₂, and one is our slope through two measured rates. No barrier of a metal precursor, or on a nitride, was checked. As a rough test of energies, one molecule's ligand exchanges in r²SCAN+rVV10 released this share of a whole cycle's measured heat, which includes the film's condensation: 72% for Al₂O₃. These checks, and any counts of repeated searches, are from calculations in our DFT code, another code. On our DFT code's structures for 81 cases, VASP's barriers and energies differed from that code's by a mean 0.016 eV in r²SCAN+rVV10 (1.4% of their mean size), by 0.009 eV or less in HSE06-D3(BJ) and RPBE (under 1%), and by 0.031 eV in rev-vdW-DF2 (3%). In the 38 quickest of 64 cases that were repeated whole, r²SCAN+rVV10's values differed by a median 0.013 eV (1%). But three of those searches ended with another path or site, and had values up to fourfold, or 1.5 eV, apart. RPBE has no dispersion term, so can put a state that dispersion binds, as it does a large adsorbed molecule, far too high. The methods' agreement is therefore also counted without it. A value “on a cluster” is a hybrid's on the slab, corrected to the named method on a cluster that is cut from it, and so isn't independent of that hybrid's."}], "members": [{"member": "Si(100)-(2×1), with one H on each dimer atom", "r²SCAN+rVV10": 0.91, "CCSD(T) on a cluster": 1.03, "HSE06-D3(BJ)": 0.83, "rev-vdW-DF2": 0.83, "RPBE": 0.89, "ωB97M-V on a cluster": 1.03}, {"member": "α-cristobalite SiO₂(101) with 4.9 single silanols per nm²", "r²SCAN+rVV10": 0.31, "CCSD(T) on a cluster": 0.33, "HSE06-D3(BJ)": 0.36, "rev-vdW-DF2": 0.27, "RPBE": 0.54, "ωB97M-V on a cluster": 0.3}, {"member": "β-Si₃N₄(0001) with 6.0 NH₂ and 6.0 NH per nm²", "r²SCAN+rVV10": 1.13, "CCSD(T) on a cluster": 1.25, "HSE06-D3(BJ)": 1.1, "rev-vdW-DF2": 1.08, "RPBE": 1.47, "ωB97M-V on a cluster": 1.25}], "agreement": {"margin": 0.03, "all methods but CCSD(T) on a cluster and RPBE and ωB97M-V on a cluster": {"on_each_member's_sign": {"agree": 3, "disagree": 0}, "on_each_pair's_order": {"agree": 3, "disagree": 0}}, "all methods": {"on_each_member's_sign": {"agree": 3, "disagree": 0}, "on_each_pair's_order": {"agree": 3, "disagree": 0}}, "HSE06-D3(BJ) against r²SCAN+rVV10": {"on_each_member's_sign": {"agree": 3, "disagree": 0}, "on_each_pair's_order": {"agree": 3, "disagree": 0}, "mean_difference": -0.02, "mean_absolute_difference_as_percent_of_the_mean_size": 6.8, "mean_absolute_difference_in_changes_between_members_as_percent_of_their_mean_size": 15.9}, "rev-vdW-DF2 against r²SCAN+rVV10": {"on_each_member's_sign": {"agree": 3, "disagree": 0}, "on_each_pair's_order": {"agree": 3, "disagree": 0}, "mean_difference": -0.0567, "mean_absolute_difference_as_percent_of_the_mean_size": 7.2, "mean_absolute_difference_in_changes_between_members_as_percent_of_their_mean_size": 4.9}, "CCSD(T) on a cluster against r²SCAN+rVV10": {"on_each_member's_sign": {"agree": 3, "disagree": 0}, "on_each_pair's_order": {"agree": 3, "disagree": 0}, "mean_difference": 0.0867, "mean_absolute_difference_as_percent_of_the_mean_size": 11.1, "mean_absolute_difference_in_changes_between_members_as_percent_of_their_mean_size": 12.2}, "RPBE against r²SCAN+rVV10": {"on_each_member's_sign": {"agree": 3, "disagree": 0}, "on_each_pair's_order": {"agree": 3, "disagree": 0}, "mean_difference": 0.183, "mean_absolute_difference_as_percent_of_the_mean_size": 25.1, "mean_absolute_difference_in_changes_between_members_as_percent_of_their_mean_size": 43.9}, "ωB97M-V on a cluster against r²SCAN+rVV10": {"on_each_member's_sign": {"agree": 3, "disagree": 0}, "on_each_pair's_order": {"agree": 3, "disagree": 0}, "mean_difference": 0.0767, "mean_absolute_difference_as_percent_of_the_mean_size": 10.6, "mean_absolute_difference_in_changes_between_members_as_percent_of_their_mean_size": 15.9}}}, {"quantity": "the largest rise on the whole way from the reactants to the products, any desorption included, in eV", "methods_and_checks": [{"for": ["Si(100)-(2×1), with one H on each dimer atom"], "about": "Plane-wave PAW DFT on slabs in VASP 6.6.1, with no zero-point terms. A learned potential proposed the structures, r²SCAN+rVV10 converged them, and any other method is a single point on those. This sort of step hasn't been checked against measurements. Where 17 of our saddles' energies from the gas were set against experiments, mostly for small molecules on silicon and metals, r²SCAN+rVV10 was off by 0.38 eV on average (70% of their mean size), and too low in 16. On the same structures the error was 0.30 eV (55%) in rev-vdW-DF2, 0.28 eV (51%) in RPBE. These checks, and any counts of repeated searches, are from calculations in our DFT code, another code. On our DFT code's structures for 81 cases, VASP's barriers and energies differed from that code's by a mean 0.016 eV in r²SCAN+rVV10 (1.4% of their mean size), by 0.009 eV or less in HSE06-D3(BJ) and RPBE (under 1%), and by 0.031 eV in rev-vdW-DF2 (3%). In the 38 quickest of 64 cases that were repeated whole, r²SCAN+rVV10's values differed by a median 0.013 eV (1%). But three of those searches ended with another path or site, and had values up to fourfold, or 1.5 eV, apart. RPBE has no dispersion term, so can put a state that dispersion binds, as it does a large adsorbed molecule, far too high. The methods' agreement is therefore also counted without it. A value “on a cluster” is a hybrid's on the slab, corrected to the named method on a cluster that is cut from it, and so isn't independent of that hybrid's."}, {"for": ["α-cristobalite SiO₂(101) with 4.9 single silanols per nm²", "β-Si₃N₄(0001) with 6.0 NH₂ and 6.0 NH per nm²"], "about": "Plane-wave PAW DFT on slabs in VASP 6.6.1, with no zero-point terms. A learned potential proposed the structures, r²SCAN+rVV10 converged them, and any other method is a single point on those. This sort of step missed our check against measurements. Against 4 measured apparent activation energies, of silanes with silica's OH and of water with Al–CH₃, with zero-point terms added, r²SCAN+rVV10 was off by 0.27 eV on average (31% of their mean size), and too low in 2. On the same structures the error was 0.26 eV (30%) in HSE06-D3(BJ), 0.28 eV (33%) in rev-vdW-DF2, 0.48 eV (56%) in RPBE. Of 5 differences over 0.3 eV between those cases, r²SCAN+rVV10 had the right sign in 3, and was off by 0.45 eV (55%) on average. One reference was measured in supercritical CO₂, and one is our slope through two measured rates. No barrier of a metal precursor, or on a nitride, was checked. As a rough test of energies, one molecule's ligand exchanges in r²SCAN+rVV10 released this share of a whole cycle's measured heat, which includes the film's condensation: 72% for Al₂O₃. These checks, and any counts of repeated searches, are from calculations in our DFT code, another code. On our DFT code's structures for 81 cases, VASP's barriers and energies differed from that code's by a mean 0.016 eV in r²SCAN+rVV10 (1.4% of their mean size), by 0.009 eV or less in HSE06-D3(BJ) and RPBE (under 1%), and by 0.031 eV in rev-vdW-DF2 (3%). In the 38 quickest of 64 cases that were repeated whole, r²SCAN+rVV10's values differed by a median 0.013 eV (1%). But three of those searches ended with another path or site, and had values up to fourfold, or 1.5 eV, apart. RPBE has no dispersion term, so can put a state that dispersion binds, as it does a large adsorbed molecule, far too high. The methods' agreement is therefore also counted without it. A value “on a cluster” is a hybrid's on the slab, corrected to the named method on a cluster that is cut from it, and so isn't independent of that hybrid's."}], "members": [{"member": "Si(100)-(2×1), with one H on each dimer atom", "r²SCAN+rVV10": 0.91, "CCSD(T) on a cluster": 1.03, "HSE06-D3(BJ)": 0.83, "rev-vdW-DF2": 0.83, "RPBE": 1.15, "ωB97M-V on a cluster": 1.03}, {"member": "α-cristobalite SiO₂(101) with 4.9 single silanols per nm²", "r²SCAN+rVV10": 0.78, "CCSD(T) on a cluster": 0.72, "HSE06-D3(BJ)": 0.75, "rev-vdW-DF2": 0.7, "RPBE": 0.54, "ωB97M-V on a cluster": 0.74}, {"member": "β-Si₃N₄(0001) with 6.0 NH₂ and 6.0 NH per nm²", "r²SCAN+rVV10": 1.13, "CCSD(T) on a cluster": 1.25, "HSE06-D3(BJ)": 1.1, "rev-vdW-DF2": 1.08, "RPBE": 1.63, "ωB97M-V on a cluster": 1.25}], "agreement": {"margin": 0.03, "all methods but CCSD(T) on a cluster and RPBE and ωB97M-V on a cluster": {"on_each_member's_sign": {"agree": 3, "disagree": 0}, "on_each_pair's_order": {"agree": 3, "disagree": 0}}, "all methods": {"on_each_member's_sign": {"agree": 3, "disagree": 0}, "on_each_pair's_order": {"agree": 3, "disagree": 0}}, "HSE06-D3(BJ) against r²SCAN+rVV10": {"on_each_member's_sign": {"agree": 3, "disagree": 0}, "on_each_pair's_order": {"agree": 3, "disagree": 0}, "mean_difference": -0.0467, "mean_absolute_difference_as_percent_of_the_mean_size": 5.0, "mean_absolute_difference_in_changes_between_members_as_percent_of_their_mean_size": 14.3}, "rev-vdW-DF2 against r²SCAN+rVV10": {"on_each_member's_sign": {"agree": 3, "disagree": 0}, "on_each_pair's_order": {"agree": 3, "disagree": 0}, "mean_difference": -0.07, "mean_absolute_difference_as_percent_of_the_mean_size": 7.4, "mean_absolute_difference_in_changes_between_members_as_percent_of_their_mean_size": 8.6}, "CCSD(T) on a cluster against r²SCAN+rVV10": {"on_each_member's_sign": {"agree": 3, "disagree": 0}, "on_each_pair's_order": {"agree": 3, "disagree": 0}, "mean_difference": 0.06, "mean_absolute_difference_as_percent_of_the_mean_size": 10.6, "mean_absolute_difference_in_changes_between_members_as_percent_of_their_mean_size": 51.4}, "RPBE against r²SCAN+rVV10": {"on_each_member's_sign": {"agree": 3, "disagree": 0}, "on_each_pair's_order": {"agree": 3, "disagree": 0}, "mean_difference": 0.167, "mean_absolute_difference_as_percent_of_the_mean_size": 34.8, "mean_absolute_difference_in_changes_between_members_as_percent_of_their_mean_size": 211.4}, "ωB97M-V on a cluster against r²SCAN+rVV10": {"on_each_member's_sign": {"agree": 3, "disagree": 0}, "on_each_pair's_order": {"agree": 3, "disagree": 0}, "mean_difference": 0.0667, "mean_absolute_difference_as_percent_of_the_mean_size": 9.9, "mean_absolute_difference_in_changes_between_members_as_percent_of_their_mean_size": 45.7}}}, {"quantity": "the saddle's energy from the gas, in eV", "methods_and_checks": [{"for": ["Si(100)-(2×1), with one H on each dimer atom"], "about": "Plane-wave PAW DFT on slabs in VASP 6.6.1, with no zero-point terms. A learned potential proposed the structures, r²SCAN+rVV10 converged them, and any other method is a single point on those. This sort of step hasn't been checked against measurements. Where 17 of our saddles' energies from the gas were set against experiments, mostly for small molecules on silicon and metals, r²SCAN+rVV10 was off by 0.38 eV on average (70% of their mean size), and too low in 16. On the same structures the error was 0.30 eV (55%) in rev-vdW-DF2, 0.28 eV (51%) in RPBE. These checks, and any counts of repeated searches, are from calculations in our DFT code, another code. On our DFT code's structures for 81 cases, VASP's barriers and energies differed from that code's by a mean 0.016 eV in r²SCAN+rVV10 (1.4% of their mean size), by 0.009 eV or less in HSE06-D3(BJ) and RPBE (under 1%), and by 0.031 eV in rev-vdW-DF2 (3%). In the 38 quickest of 64 cases that were repeated whole, r²SCAN+rVV10's values differed by a median 0.013 eV (1%). But three of those searches ended with another path or site, and had values up to fourfold, or 1.5 eV, apart. RPBE has no dispersion term, so can put a state that dispersion binds, as it does a large adsorbed molecule, far too high. The methods' agreement is therefore also counted without it. A value “on a cluster” is a hybrid's on the slab, corrected to the named method on a cluster that is cut from it, and so isn't independent of that hybrid's."}, {"for": ["α-cristobalite SiO₂(101) with 4.9 single silanols per nm²", "β-Si₃N₄(0001) with 6.0 NH₂ and 6.0 NH per nm²"], "about": "Plane-wave PAW DFT on slabs in VASP 6.6.1, with no zero-point terms. A learned potential proposed the structures, r²SCAN+rVV10 converged them, and any other method is a single point on those. This sort of step missed our check against measurements. Against 4 measured apparent activation energies, of silanes with silica's OH and of water with Al–CH₃, with zero-point terms added, r²SCAN+rVV10 was off by 0.27 eV on average (31% of their mean size), and too low in 2. On the same structures the error was 0.26 eV (30%) in HSE06-D3(BJ), 0.28 eV (33%) in rev-vdW-DF2, 0.48 eV (56%) in RPBE. Of 5 differences over 0.3 eV between those cases, r²SCAN+rVV10 had the right sign in 3, and was off by 0.45 eV (55%) on average. One reference was measured in supercritical CO₂, and one is our slope through two measured rates. No barrier of a metal precursor, or on a nitride, was checked. As a rough test of energies, one molecule's ligand exchanges in r²SCAN+rVV10 released this share of a whole cycle's measured heat, which includes the film's condensation: 72% for Al₂O₃. These checks, and any counts of repeated searches, are from calculations in our DFT code, another code. On our DFT code's structures for 81 cases, VASP's barriers and energies differed from that code's by a mean 0.016 eV in r²SCAN+rVV10 (1.4% of their mean size), by 0.009 eV or less in HSE06-D3(BJ) and RPBE (under 1%), and by 0.031 eV in rev-vdW-DF2 (3%). In the 38 quickest of 64 cases that were repeated whole, r²SCAN+rVV10's values differed by a median 0.013 eV (1%). But three of those searches ended with another path or site, and had values up to fourfold, or 1.5 eV, apart. RPBE has no dispersion term, so can put a state that dispersion binds, as it does a large adsorbed molecule, far too high. The methods' agreement is therefore also counted without it. A value “on a cluster” is a hybrid's on the slab, corrected to the named method on a cluster that is cut from it, and so isn't independent of that hybrid's."}], "members": [{"member": "Si(100)-(2×1), with one H on each dimer atom", "r²SCAN+rVV10": 0.54, "CCSD(T) on a cluster": 0.57, "HSE06-D3(BJ)": 0.34, "rev-vdW-DF2": 0.44, "RPBE": 1.15, "ωB97M-V on a cluster": 0.57}, {"member": "α-cristobalite SiO₂(101) with 4.9 single silanols per nm²", "r²SCAN+rVV10": -0.42, "CCSD(T) on a cluster": -0.4, "HSE06-D3(BJ)": -0.39, "rev-vdW-DF2": -0.45, "RPBE": 0.39, "ωB97M-V on a cluster": -0.41}, {"member": "β-Si₃N₄(0001) with 6.0 NH₂ and 6.0 NH per nm²", "r²SCAN+rVV10": 0.74, "CCSD(T) on a cluster": 0.83, "HSE06-D3(BJ)": 0.67, "rev-vdW-DF2": 0.73, "RPBE": 1.63, "ωB97M-V on a cluster": 0.83}], "agreement": {"margin": 0.03, "all methods but CCSD(T) on a cluster and RPBE and ωB97M-V on a cluster": {"on_each_member's_sign": {"agree": 3, "disagree": 0}, "on_each_pair's_order": {"agree": 3, "disagree": 0}}, "all methods": {"on_each_member's_sign": {"agree": 2, "disagree": 1}, "on_each_pair's_order": {"agree": 3, "disagree": 0}}, "HSE06-D3(BJ) against r²SCAN+rVV10": {"on_each_member's_sign": {"agree": 3, "disagree": 0}, "on_each_pair's_order": {"agree": 3, "disagree": 0}, "mean_difference": -0.08, "mean_absolute_difference_as_percent_of_the_mean_size": 17.6, "mean_absolute_difference_in_changes_between_members_as_percent_of_their_mean_size": 19.8}, "rev-vdW-DF2 against r²SCAN+rVV10": {"on_each_member's_sign": {"agree": 3, "disagree": 0}, "on_each_pair's_order": {"agree": 3, "disagree": 0}, "mean_difference": -0.0467, "mean_absolute_difference_as_percent_of_the_mean_size": 8.2, "mean_absolute_difference_in_changes_between_members_as_percent_of_their_mean_size": 7.8}, "CCSD(T) on a cluster against r²SCAN+rVV10": {"on_each_member's_sign": {"agree": 3, "disagree": 0}, "on_each_pair's_order": {"agree": 3, "disagree": 0}, "mean_difference": 0.0467, "mean_absolute_difference_as_percent_of_the_mean_size": 8.2, "mean_absolute_difference_in_changes_between_members_as_percent_of_their_mean_size": 6.0}, "RPBE against r²SCAN+rVV10": {"on_each_member's_sign": {"agree": 2, "disagree": 1}, "on_each_pair's_order": {"agree": 3, "disagree": 0}, "mean_difference": 0.77, "mean_absolute_difference_as_percent_of_the_mean_size": 135.9, "mean_absolute_difference_in_changes_between_members_as_percent_of_their_mean_size": 24.1}, "ωB97M-V on a cluster against r²SCAN+rVV10": {"on_each_member's_sign": {"agree": 3, "disagree": 0}, "on_each_pair's_order": {"agree": 3, "disagree": 0}, "mean_difference": 0.0433, "mean_absolute_difference_as_percent_of_the_mean_size": 7.6, "mean_absolute_difference_in_changes_between_members_as_percent_of_their_mean_size": 6.9}}}, {"quantity": "the adsorption energy, in eV", "methods_and_checks": [{"for": ["Si(100)-(2×1), with one H on each dimer atom"], "about": "Plane-wave PAW DFT on slabs in VASP 6.6.1, with no zero-point terms. A learned potential proposed the structures, r²SCAN+rVV10 converged them, and any other method is a single point on those. This sort of step hasn't been checked against measurements. Where 17 of our saddles' energies from the gas were set against experiments, mostly for small molecules on silicon and metals, r²SCAN+rVV10 was off by 0.38 eV on average (70% of their mean size), and too low in 16. On the same structures the error was 0.30 eV (55%) in rev-vdW-DF2, 0.28 eV (51%) in RPBE. These checks, and any counts of repeated searches, are from calculations in our DFT code, another code. On our DFT code's structures for 81 cases, VASP's barriers and energies differed from that code's by a mean 0.016 eV in r²SCAN+rVV10 (1.4% of their mean size), by 0.009 eV or less in HSE06-D3(BJ) and RPBE (under 1%), and by 0.031 eV in rev-vdW-DF2 (3%). In the 38 quickest of 64 cases that were repeated whole, r²SCAN+rVV10's values differed by a median 0.013 eV (1%). But three of those searches ended with another path or site, and had values up to fourfold, or 1.5 eV, apart. RPBE has no dispersion term, so can put a state that dispersion binds, as it does a large adsorbed molecule, far too high. The methods' agreement is therefore also counted without it. A value “on a cluster” is a hybrid's on the slab, corrected to the named method on a cluster that is cut from it, and so isn't independent of that hybrid's."}, {"for": ["α-cristobalite SiO₂(101) with 4.9 single silanols per nm²", "β-Si₃N₄(0001) with 6.0 NH₂ and 6.0 NH per nm²"], "about": "Plane-wave PAW DFT on slabs in VASP 6.6.1, with no zero-point terms. A learned potential proposed the structures, r²SCAN+rVV10 converged them, and any other method is a single point on those. This sort of step missed our check against measurements. Against 4 measured apparent activation energies, of silanes with silica's OH and of water with Al–CH₃, with zero-point terms added, r²SCAN+rVV10 was off by 0.27 eV on average (31% of their mean size), and too low in 2. On the same structures the error was 0.26 eV (30%) in HSE06-D3(BJ), 0.28 eV (33%) in rev-vdW-DF2, 0.48 eV (56%) in RPBE. Of 5 differences over 0.3 eV between those cases, r²SCAN+rVV10 had the right sign in 3, and was off by 0.45 eV (55%) on average. One reference was measured in supercritical CO₂, and one is our slope through two measured rates. No barrier of a metal precursor, or on a nitride, was checked. As a rough test of energies, one molecule's ligand exchanges in r²SCAN+rVV10 released this share of a whole cycle's measured heat, which includes the film's condensation: 72% for Al₂O₃. These checks, and any counts of repeated searches, are from calculations in our DFT code, another code. On our DFT code's structures for 81 cases, VASP's barriers and energies differed from that code's by a mean 0.016 eV in r²SCAN+rVV10 (1.4% of their mean size), by 0.009 eV or less in HSE06-D3(BJ) and RPBE (under 1%), and by 0.031 eV in rev-vdW-DF2 (3%). In the 38 quickest of 64 cases that were repeated whole, r²SCAN+rVV10's values differed by a median 0.013 eV (1%). But three of those searches ended with another path or site, and had values up to fourfold, or 1.5 eV, apart. RPBE has no dispersion term, so can put a state that dispersion binds, as it does a large adsorbed molecule, far too high. The methods' agreement is therefore also counted without it. A value “on a cluster” is a hybrid's on the slab, corrected to the named method on a cluster that is cut from it, and so isn't independent of that hybrid's."}], "members": [{"member": "Si(100)-(2×1), with one H on each dimer atom", "r²SCAN+rVV10": -0.37, "CCSD(T) on a cluster": -0.46, "HSE06-D3(BJ)": -0.49, "rev-vdW-DF2": -0.39, "RPBE": 0.26, "ωB97M-V on a cluster": -0.46}, {"member": "α-cristobalite SiO₂(101) with 4.9 single silanols per nm²", "r²SCAN+rVV10": -0.73, "CCSD(T) on a cluster": -0.73, "HSE06-D3(BJ)": -0.76, "rev-vdW-DF2": -0.73, "RPBE": -0.15, "ωB97M-V on a cluster": -0.71}, {"member": "β-Si₃N₄(0001) with 6.0 NH₂ and 6.0 NH per nm²", "r²SCAN+rVV10": -0.39, "CCSD(T) on a cluster": -0.42, "HSE06-D3(BJ)": -0.43, "rev-vdW-DF2": -0.35, "RPBE": 0.16, "ωB97M-V on a cluster": -0.42}], "agreement": {"margin": 0.03, "all methods but CCSD(T) on a cluster and RPBE and ωB97M-V on a cluster": {"on_each_member's_sign": {"agree": 3, "disagree": 0}, "on_each_pair's_order": {"agree": 2, "disagree": 0, "too_close_to_tell": 1}}, "all methods": {"on_each_member's_sign": {"agree": 1, "disagree": 2}, "on_each_pair's_order": {"agree": 2, "disagree": 1}}, "HSE06-D3(BJ) against r²SCAN+rVV10": {"on_each_member's_sign": {"agree": 3, "disagree": 0}, "on_each_pair's_order": {"agree": 2, "disagree": 0, "too_close_to_tell": 1}, "mean_difference": -0.0633, "mean_absolute_difference_as_percent_of_the_mean_size": 12.8, "mean_absolute_difference_in_changes_between_members_as_percent_of_their_mean_size": 25.0}, "rev-vdW-DF2 against r²SCAN+rVV10": {"on_each_member's_sign": {"agree": 3, "disagree": 0}, "on_each_pair's_order": {"agree": 2, "disagree": 0, "too_close_to_tell": 1}, "mean_difference": 0.00667, "mean_absolute_difference_as_percent_of_the_mean_size": 4.0, "mean_absolute_difference_in_changes_between_members_as_percent_of_their_mean_size": 16.7}, "CCSD(T) on a cluster against r²SCAN+rVV10": {"on_each_member's_sign": {"agree": 3, "disagree": 0}, "on_each_pair's_order": {"agree": 2, "disagree": 0, "too_close_to_tell": 1}, "mean_difference": -0.04, "mean_absolute_difference_as_percent_of_the_mean_size": 8.1, "mean_absolute_difference_in_changes_between_members_as_percent_of_their_mean_size": 25.0}, "RPBE against r²SCAN+rVV10": {"on_each_member's_sign": {"agree": 1, "disagree": 2}, "on_each_pair's_order": {"agree": 2, "disagree": 0, "too_close_to_tell": 1}, "mean_difference": 0.587, "mean_absolute_difference_as_percent_of_the_mean_size": 118.1, "mean_absolute_difference_in_changes_between_members_as_percent_of_their_mean_size": 22.2}, "ωB97M-V on a cluster against r²SCAN+rVV10": {"on_each_member's_sign": {"agree": 3, "disagree": 0}, "on_each_pair's_order": {"agree": 2, "disagree": 0, "too_close_to_tell": 1}, "mean_difference": -0.0333, "mean_absolute_difference_as_percent_of_the_mean_size": 9.4, "mean_absolute_difference_in_changes_between_members_as_percent_of_their_mean_size": 30.6}}}, {"quantity": "the reaction energy, in eV", "methods_and_checks": [{"for": ["Si(100)-(2×1), with one H on each dimer atom"], "about": "Plane-wave PAW DFT on slabs in VASP 6.6.1, with no zero-point terms. A learned potential proposed the structures, r²SCAN+rVV10 converged them, and any other method is a single point on those. This sort of step hasn't been checked against measurements. Where 17 of our saddles' energies from the gas were set against experiments, mostly for small molecules on silicon and metals, r²SCAN+rVV10 was off by 0.38 eV on average (70% of their mean size), and too low in 16. On the same structures the error was 0.30 eV (55%) in rev-vdW-DF2, 0.28 eV (51%) in RPBE. These checks, and any counts of repeated searches, are from calculations in our DFT code, another code. On our DFT code's structures for 81 cases, VASP's barriers and energies differed from that code's by a mean 0.016 eV in r²SCAN+rVV10 (1.4% of their mean size), by 0.009 eV or less in HSE06-D3(BJ) and RPBE (under 1%), and by 0.031 eV in rev-vdW-DF2 (3%). In the 38 quickest of 64 cases that were repeated whole, r²SCAN+rVV10's values differed by a median 0.013 eV (1%). But three of those searches ended with another path or site, and had values up to fourfold, or 1.5 eV, apart. RPBE has no dispersion term, so can put a state that dispersion binds, as it does a large adsorbed molecule, far too high. The methods' agreement is therefore also counted without it. A value “on a cluster” is a hybrid's on the slab, corrected to the named method on a cluster that is cut from it, and so isn't independent of that hybrid's."}, {"for": ["α-cristobalite SiO₂(101) with 4.9 single silanols per nm²", "β-Si₃N₄(0001) with 6.0 NH₂ and 6.0 NH per nm²"], "about": "Plane-wave PAW DFT on slabs in VASP 6.6.1, with no zero-point terms. A learned potential proposed the structures, r²SCAN+rVV10 converged them, and any other method is a single point on those. This sort of step missed our check against measurements. Against 4 measured apparent activation energies, of silanes with silica's OH and of water with Al–CH₃, with zero-point terms added, r²SCAN+rVV10 was off by 0.27 eV on average (31% of their mean size), and too low in 2. On the same structures the error was 0.26 eV (30%) in HSE06-D3(BJ), 0.28 eV (33%) in rev-vdW-DF2, 0.48 eV (56%) in RPBE. Of 5 differences over 0.3 eV between those cases, r²SCAN+rVV10 had the right sign in 3, and was off by 0.45 eV (55%) on average. One reference was measured in supercritical CO₂, and one is our slope through two measured rates. No barrier of a metal precursor, or on a nitride, was checked. As a rough test of energies, one molecule's ligand exchanges in r²SCAN+rVV10 released this share of a whole cycle's measured heat, which includes the film's condensation: 72% for Al₂O₃. These checks, and any counts of repeated searches, are from calculations in our DFT code, another code. On our DFT code's structures for 81 cases, VASP's barriers and energies differed from that code's by a mean 0.016 eV in r²SCAN+rVV10 (1.4% of their mean size), by 0.009 eV or less in HSE06-D3(BJ) and RPBE (under 1%), and by 0.031 eV in rev-vdW-DF2 (3%). In the 38 quickest of 64 cases that were repeated whole, r²SCAN+rVV10's values differed by a median 0.013 eV (1%). But three of those searches ended with another path or site, and had values up to fourfold, or 1.5 eV, apart. RPBE has no dispersion term, so can put a state that dispersion binds, as it does a large adsorbed molecule, far too high. The methods' agreement is therefore also counted without it. A value “on a cluster” is a hybrid's on the slab, corrected to the named method on a cluster that is cut from it, and so isn't independent of that hybrid's."}], "members": [{"member": "Si(100)-(2×1), with one H on each dimer atom", "r²SCAN+rVV10": 0.09, "CCSD(T) on a cluster": 0.09, "HSE06-D3(BJ)": -0.09, "rev-vdW-DF2": 0.04, "RPBE": 0.09, "ωB97M-V on a cluster": 0.11}, {"member": "α-cristobalite SiO₂(101) with 4.9 single silanols per nm²", "note": "In RPBE another of its products lies lower.", "r²SCAN+rVV10": -0.65, "HSE06-D3(BJ)": -0.7, "rev-vdW-DF2": -0.59, "RPBE": -0.52}, {"member": "β-Si₃N₄(0001) with 6.0 NH₂ and 6.0 NH per nm²", "r²SCAN+rVV10": -0.32, "CCSD(T) on a cluster": -0.42, "HSE06-D3(BJ)": -0.42, "rev-vdW-DF2": -0.29, "RPBE": -0.1, "ωB97M-V on a cluster": -0.41}], "agreement": {"margin": 0.03, "all methods but CCSD(T) on a cluster and RPBE and ωB97M-V on a cluster": {"on_each_member's_sign": {"agree": 2, "disagree": 1}, "on_each_pair's_order": {"agree": 3, "disagree": 0}}, "all methods": {"on_each_member's_sign": {"agree": 2, "disagree": 1}, "on_each_pair's_order": {"agree": 3, "disagree": 0}}, "HSE06-D3(BJ) against r²SCAN+rVV10": {"on_each_member's_sign": {"agree": 2, "disagree": 1}, "on_each_pair's_order": {"agree": 3, "disagree": 0}, "mean_difference": -0.11, "mean_absolute_difference_as_percent_of_the_mean_size": 31.1, "mean_absolute_difference_in_changes_between_members_as_percent_of_their_mean_size": 17.6}, "rev-vdW-DF2 against r²SCAN+rVV10": {"on_each_member's_sign": {"agree": 3, "disagree": 0}, "on_each_pair's_order": {"agree": 3, "disagree": 0}, "mean_difference": 0.0133, "mean_absolute_difference_as_percent_of_the_mean_size": 13.2, "mean_absolute_difference_in_changes_between_members_as_percent_of_their_mean_size": 14.9}, "RPBE against r²SCAN+rVV10": {"on_each_member's_sign": {"agree": 3, "disagree": 0}, "on_each_pair's_order": {"agree": 3, "disagree": 0}, "mean_difference": 0.117, "mean_absolute_difference_as_percent_of_the_mean_size": 33.0, "mean_absolute_difference_in_changes_between_members_as_percent_of_their_mean_size": 29.7}, "CCSD(T) on a cluster against r²SCAN+rVV10": {"on_each_member's_sign": {"agree": 2, "disagree": 0}, "on_each_pair's_order": {"agree": 1, "disagree": 0}, "mean_difference": -0.05, "mean_absolute_difference_as_percent_of_the_mean_size": 24.4, "mean_absolute_difference_in_changes_between_members_as_percent_of_their_mean_size": 24.4}, "ωB97M-V on a cluster against r²SCAN+rVV10": {"on_each_member's_sign": {"agree": 2, "disagree": 0}, "on_each_pair's_order": {"agree": 1, "disagree": 0}, "mean_difference": -0.035, "mean_absolute_difference_as_percent_of_the_mean_size": 26.8, "mean_absolute_difference_in_changes_between_members_as_percent_of_their_mean_size": 26.8}}}]}